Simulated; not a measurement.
{"formula": "Ti4Mn3Rh", "space_group": "Pmmm", "property": "optical response and colour of a metal", "method": {"name": "r²SCAN", "program": "dft", "known_error": "In our tests on 21 metals, its reflectance near 633 nm missed the measured one by 4 percentage points in the median, but by 19 to 28 in copper, TiN and AuAl₂, and in an earlier test by 38 in VN."}, "notes": ["The spectrum is that of independent particles, without local fields or spin–orbit coupling. The free electrons' damping isn't calculated, but taken as 0.1 eV. The transitions between bands are smeared by 0.1 eV, and their lifetimes, which would smooth peaks and dips, are left out.", "A reflectance is a flat surface's at normal incidence, and the colour is that of its mirror reflection in daylight. They and ε are means over polarisations. The film is free-standing and has that mean ε, and the sunlight is AM1.5G. The sphere is far smaller than the wavelength, and a value for a range is a mean over photon energy. The dip is the lowest clear local minimum from 390 to 750 nm, and its place is only rough.", "These are the figures of the magnetic order that is given, and can change much with that order. The plasma energy and colour can be far off if the moments are false.", "The lowest plasmon is taken as the first energy at which ε₁ rises through zero with an ε₂ under 2, or under 5 if that zero is sharp. The strongest peak of energy loss can lie far higher. Over 8 eV ε₁ often grazes zero, so the plasmon can be many eV wide, and another zero could have counted. Its energy hasn't been tested against measurement.", "The remaining notes are on the crystal's structure and ground state.", "r²SCAN can give a metal moments that are too large, or that the real one lacks, and can choose the wrong order."], "structure": {"cell": {"a": 3.014, "b": 4.302, "c": 8.456}, "sites": [["Ti", "1a", 0, 0, 0], ["Ti", "1c", 0, 0, 0.5], ["Ti", "2r", 0, 0.5, 0.2405], ["Mn", "1f", 0.5, 0.5, 0], ["Mn", "2s", 0.5, 0, 0.2487], ["Rh", "1h", 0.5, 0.5, 0.5]], "relaxed_in": "r²SCAN", "starting_structure": "a calculated one from the Alexandria database"}, "values": {"unscreened_plasma_energy_of_free_electrons_eV": 4.34, "least_unscreened_plasma_energy_over_polarisations_eV": 4.03, "polarisation_of_plasmon_and_onset": "along a", "lowest_plasmon_eV": 10.09, "interband_onset_eV": null, "reflectance_percent": {"450 nm": 51, "550 nm": 51, "633 nm": 53, "650 nm": 54}, "permittivity_at_633_nm": {"ε1": 2.6, "ε2": 22}, "dip_in_reflectance": {"wavelength_nm": 500, "reflectance_percent": 49}, "interband_ε2": {"0.5 eV": 56, "0.75 eV": 42, "1 eV": 37, "1.25 eV": 37, "1.5 eV": 30, "2 eV": 21, "3 eV": 23, "5 eV": 12}, "colour_CIELAB": {"L*": 77, "a*": 2, "b*": 0, "C*": 2}, "sunlight_absorbed_by_an_opaque_piece_percent": 42, "daylight_through_a_10_nm_film_percent": 21, "width_of_hyperbolic_range_eV": 0.0, "absorption_of_a_small_sphere_in_water_um2_per_um3": {"400 to 700 nm": 11, "700 to 1350 nm": 4.4}, "mean_interband_ε2_from_800_to_2500_nm": 39}, "ground_state": {"method": "r²SCAN", "program": "dft", "energy_above_hull_meV_per_atom": 17, "magnetic_order": "ferrimagnetic"}, "notes_on_the_results": {"notes": ["The free electrons' plasma energy is 4.34 eV (4.6 along a, 4.3 along b and 4.0 along c). The plasmon is given for light polarised along a, where the crystal conducts best. That polarisation's ε₁ first rises through zero at 0.87 eV, but with an ε₂ of 45 that is too damped to count as a plasmon. The lowest zero that is sharp, or has little loss, is the plasmon at 10.09 eV.", "For light polarised along a, the ε₂ of the transitions between bands is already over 1 at 0.3 eV, the lowest energy that is looked at, so no onset is given. A clear window, in which it stays under 1 just above the plasmon, is looked for only where the plasmon lies under 5 eV.", "At 633 nm, depending on the polarisation, it reflects 55% along a, 53% along b and 53% along c, a contrast of 2 points.", "The absorption of a small sphere of it in water has no strong, clear peak between 0.5 and 5 eV, but rises to 36 μm² per μm³ by 5 eV. The sphere's plasmon needs ε₁ near −3.5 and a small ε₂.", "From 1.19 eV to 1.87 eV, ε₁ is negative for one polarisation and positive for another, and that is the widest of several such stretches. But to count as hyperbolic it has to be larger in size than ε₂ in both, and no such range is 0.05 eV wide. Within that stretch it comes nearest at 1.72 eV, where ε is −2.3 + 25i along a, 2.2 + 24i along b and 0.88 + 25i along c.", "The remaining notes are on the crystal's structure and ground state.", "Another structure of this formula, one built by analogy with a form of Ti₄Mn₃Fe, in space group P4/mmm, lies 17 meV per atom below the crystal."]}, "run_times": {"this_property": ["r²SCAN single point with independent-particle optics (8 atoms, 768 k-points, 75 empty bands, k·p interpolation between the k-points, spin-polarised): 15 min on 16 vCPUs (AMD EPYC)."]}}